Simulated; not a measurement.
{"formula": "Ba4PdPt3", "space_group": "Pmm2", "property": "Bader charges", "method": {"name": "r²SCAN, with Bader's analysis of the density", "program": "our DFT code", "known_error": "In our tests on over 100 crystals, our DFT code's and VASP's mean charges of an element differed by 0.01 e in the median, and by about 0.3 e at most, in perchlorates, where our DFT code's match a calculation with all the electrons."}, "notes": ["Sites are numbered by element in the order of the structure's list, and are given only where an element's atoms differ by 0.05 e or more.", "A Bader charge is not an oxidation state: in a salt it's usually smaller, and in an alloy it also counts how the atoms share the space.", "Our own script averages the atoms' charges, and gives any maximum of the density on a bond between two like atoms of a non-metal or metalloid to those atoms.", "Electrons between the atoms, as in an electride, count as an atom's unless the density has a maximum there.", "The values leave out spin–orbit coupling."], "values": {"mean_charges_e": {"Ba": 1.21, "Pd": -1.0, "Pt": -1.28}, "charges_of_unlike_sites_e": {"Pt1": -1.32, "Pt2": -1.27, "Pt3": -1.27}, "mean_basin_volumes_Å3": {"Ba": 27.6, "Pd": 30.3, "Pt": 32.6}}, "structure": {"cell": {"a": 4.397, "b": 4.657, "c": 11.639}, "sites": [["Ba", "1a", 0, 0, 0], ["Ba", "1b", 0, 0.5, 0.2738], ["Ba", "1c", 0.5, 0, 0.4919], ["Ba", "1d", 0.5, 0.5, 0.7735], ["Pd", "1a", 0, 0, 0.702], ["Pt", "1b", 0, 0.5, 0.5642], ["Pt", "1c", 0.5, 0, 0.2099], ["Pt", "1d", 0.5, 0.5, 0.0606]], "relaxed_in": "r²SCAN", "starting_structure": "a calculated one from the Alexandria database"}, "ground_state": {"method": "r²SCAN", "program": "our DFT code", "energy_above_hull_meV_per_atom": 34, "magnetic_order": "none"}, "run_times": {"this_property": ["Our DFT code, r²SCAN single point with Bader charges (8 atoms, 384 k-points): 57 s on 4 vCPUs (AMD EPYC)."]}}